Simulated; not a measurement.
{"formula": "Na2TlBr5", "space_group": "Cmcm", "property": "refractive index and optical absorption", "method": {"name": "r²SCAN+rVV10 by independent particles, moved to HSE06's gap, without excitons, local fields, phonons or spin–orbit coupling", "program": "dft", "known_error": "In our tests on 54 crystals with direct gaps over 1.2 eV, it missed the refractive index measured below the gap by 3% on average, while Abbe numbers were about a quarter too high, and absorption near the edge was often only half the measured."}, "notes": ["If p, d or f levels of Tl form a band edge, spin–orbit coupling mixes them, which can shrink the spread between polarisations.", "The onsets share the error of HSE06's gap. In our tests on 150 semiconductors to which it gave 1 to 4 eV, HSE06 missed the measured gap by 0.3 eV on average, and was up to about 1 eV too narrow in ionic ones."], "caution": "Some of these results are doubtful; see the notes after them.", "values": {"refractive_index_at_long_wavelengths": 2.03, "electronic_permittivity": 4.1, "refractive_index_at_589_nm": 2.1, "refractive_index_at_589_nm_by_polarisation": {"along a": 2.06, "along b": 2.26, "along c": 2.07}, "birefringence_at_long_wavelengths": 0.321, "birefringence_at_589_nm": 0.204, "abbe_number": null, "onset_of_direct_absorption_at_1_per_μm_eV": 1.65, "onset_above_band_gap_eV": 0.1, "onset_of_direct_absorption_at_10_per_μm_eV": 2.52, "direct_absorption_at_589_nm_per_μm": 5.5, "efficiency_of_an_ideal_solar_cell_0.5_μm_thick_by_direct_absorption_percent": 27.4}, "structure": {"cell": {"a": 5.824, "b": 13.673, "c": 13.403}, "sites": [["Na", "8f", 0, 0.1647, 0.0709], ["Tl", "4c", 0, 0.8088, 0.25], ["Br", "4c", 0, 0.2862, 0.25], ["Br", "8f", 0, 0.0525, 0.6103], ["Br", "8f", 0, 0.3266, 0.5979]], "relaxed_in": "r²SCAN+rVV10", "starting_structure": "a calculated one from the Alexandria database"}, "ground_state": {"method": "r²SCAN+rVV10", "program": "dft", "energy_above_hull_meV_per_atom": 58, "magnetic_order": "none"}, "notes_on_the_results": {"notes": ["Every transition is moved up by 0.47 eV, which makes the least direct gap 1.63 eV, as in HSE06. The band gap in HSE06 is 1.55 eV, and without phonons nothing is absorbed between the two.", "The transition across r²SCAN+rVV10's least direct gap, at Γ, is allowed: its Kane energy 2|p|²/m is 1.21 eV, as a mean over polarisations (0.00 along a, 0.00 along b and 3.6 along c).", "Some polarisation reaches 1 per μm at 1.63 eV, and at 2.33 eV all of them do, a spread of 0.70 eV. By axis, it is first reached at 2.28 eV along a, 2.33 eV along b and 1.63 eV along c.", "Up to 9 eV, the mean ε₂, smoothed by 0.1 eV, has 5 peaks, of which the lowest in energy and the most prominent are 1.6 at 1.9 eV, 2.7 at 2.8 eV, 2.6 at 3.2 eV and 2.3 at 4.6 eV.", "Light of 589 nm lies above the direct gap, so the index there is the real part of a complex one, which we haven't tested and which can change fast with the wavelength. The mean index rises by 0.1918 from 656 to 486 nm, for an Abbe number of 5.8, which doesn't count, since the crystal absorbs at or near those wavelengths.", "Sunlight (AM1.5G) offers 27.4 mA/cm² above the band gap of 1.55 eV, of which a film 500 nm thick on a mirror, with no reflection at its front, absorbs 23.9 by direct transitions. With only the radiative loss of a perfect absorber with that gap, a film's efficiency would be 27.4%.", "The remaining notes are on the crystal's structure and ground state.", "At its size, the gap in r²SCAN+rVV10 is typically 20 to 40% too narrow, by our tests, and can be under half the real one."]}, "run_times": {"this_property": ["HSE06 single point with band energies (16 atoms, 30 k-points, bands at 5 k-points): 16 s on 32 vCPUs (Intel Xeon).", "r²SCAN+rVV10 single point with independent-particle optics (16 atoms, 40 k-points, 158 bands, k·p interpolation between the k-points): 73 s on 4 vCPUs (Intel Xeon).", "r²SCAN+rVV10 single point with independent-particle optics (16 atoms, 40 k-points, 1 k-point for the optics, 27 empty bands): 45 s on 4 vCPUs (Intel Xeon).", "Together these used 16 vCPU-minutes."]}}